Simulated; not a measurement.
{"material": "amorphous Si₇₀W₁₅Zr₁₅ oxide", "family": "optical oxide films and glasses", "design": {"base": "Si", "second": "W", "second_percent": 15, "third": "Zr", "third_percent": 15, "fourth": null, "fourth_percent": 0}, "nominal_atomic_percent": {"O": 68.25, "Si": 22.22, "W": 4.76, "Zr": 4.76}, "method": "One cell of this glass, which learned potentials quenched from the melt and DFT then relaxed. One cell's values scatter about the glass's. Springs kept the hot anions from pairing. So fast a quench leaves more disorder than a real glass has, and the composition may really crystallise or unmix. VASP then calculated the cells in r²SCAN+rVV10 at one k-point, without spin. A cell counts as relaxed if no force is over 0.15 eV/Å. A learned potential proposes how the ions follow a strain or a field, and directions in which it slides are pinned. That can leave one cell's modulus a fifth too high. The moduli are Voigt's averages, an upper bound. Neighbours are counted within 1.32 times the cation's usual distance to its three nearest anions, and their means are over the cations. The mean bond length averages each kind of bond's median. The formation energy is from the elements' crystals and molecules, whose runs had their own cutoff and k-meshes, with no correction. The electrons' responses are plain r²SCAN's. The spectrum is of independent electrons on a finer mesh, with the empty bands raised by HSE06's shift. Tauc's line is fitted where α is 30,000 to 200,000 per cm, and no gap is given where it ends well below the cells' lowest transitions. The index is at 633 nm, from ε∞ in a finite field, with that spectrum's dispersion.", "check_against_measurements": {"summary": "Against measurements on dense films and bulk glasses of oxides and oxynitrides, this method's mean error, and its root-mean-square error in a change, were: density 1% low and 5% (45 cases); Young's modulus 18% low and 21% (29 cases); index 1% high and 3% (34 cases); dielectric constant κ 3% low and 37% (76 cases); Tauc gap 13% low and 23% (31 cases, and 1 with no value). Over amorphous materials of all sorts, they were 1% high and 2% for 50 bond lengths, and 1% high and 13% for 53 coordination numbers. No formation energy or thermal conductivity was compared.", "properties": {"density": {"bar": "met", "least_change_taken_as_resolved": "12%"}, "Young's modulus": {"bar": "missed, with an error in a change of 21% (23% among films), against a bar of 11% and 64% for predicting no change", "least_change_taken_as_resolved": "26%"}, "refractive index": {"bar": "missed, with an error in a change of 4.1% among films, against a bar of 3.5% and 19% for predicting no change", "least_change_taken_as_resolved": "7%"}, "dielectric constant κ": {"bar": "missed, with an error in a change of 37% (45% among films), against a bar of 15% and 90% for predicting no change", "least_change_taken_as_resolved": "57%"}, "Tauc gap": {"bar": "missed, with an error in a change of 23%, against a bar of 9% and 39% for predicting no change", "least_change_taken_as_resolved": "26%"}, "mean bond length": {"bar": "missed, with an error in a change of 2.7% among films, against a bar of 2% and 22% for predicting no change", "least_change_taken_as_resolved": "4%"}, "mean coordination number": {"bar": "missed, with an error in a change of 13% (15% among films), against a bar of 10% and 69% for predicting no change", "least_change_taken_as_resolved": "17%"}}}, "atoms_in_the_cell": {"O": 69, "Si": 23, "W": 5, "Zr": 4}, "density_g_per_cm3": 3.301, "youngs_modulus_gpa": 60.599, "mean_coordination": 4.281, "mean_bond_length_angstrom": 1.718, "formation_energy_ev_per_atom": -2.893, "bulk_modulus_gpa": 40.248, "shear_modulus_gpa": 24.258, "failures": [], "structure_from_the_learned_potential": {"cubic_cell_side_angstrom": 11.551, "positions_angstrom": {"O": [[6.374, 1.148, 3.805], [4.77, 2.548, 5.226], [8.504, 2.581, 2.86], [8.769, 0.139, 3.575], [3.836, 0.223, 4.401], [6.816, 6.59, 4.126], [6.233, 7.546, 1.549], [8.303, 8.235, 5.582], [10.688, 3.011, 9.884], [1.402, 1.326, 5.259], [5.837, 0.323, 6.222], [5.306, 4.587, 8.104], [3.399, 8.523, 7.335], [0.894, 7.263, 2.846], [3.265, 2.996, 0.933], [5.723, 8.607, 5.108], [8.294, 10.059, 10.613], [7.762, 5.499, 1.842], [7.579, 10.836, 8.054], [0.704, 8.183, 7.486], [4.773, 0.839, 1.153], [6.527, 6.588, 6.78], [5.367, 10.158, 2.607], [1.763, 4.758, 2.284], [3.664, 5.136, 9.939], [9.134, 0.85, 11.188], [1.775, 9.539, 3.973], [5.372, 0.224, 8.842], [10.061, 9.589, 3.935], [0.872, 6.401, 0.407], [10.805, 7.632, 10.354], [4.757, 5.124, 5.527], [0.438, 5.431, 9.538], [9.616, 10.5, 1.415], [7.061, 4.075, 6.247], [3.777, 5.609, 0.954], [10.536, 2.916, 1.252], [4.196, 4.171, 3.124], [4.056, 2.533, 9.42], [7.271, 1.884, 7.795], [9.33, 3.521, 7.375], [6.023, 5.572, 11.262], [3.456, 7.64, 3.286], [2.74, 0.798, 11.019], [2.494, 3.733, 5.09], [9.287, 5.754, 8.956], [1.773, 7.177, 5.291], [1.832, 10.748, 8.261], [1.789, 7.803, 9.881], [6.134, 8.991, 9.45], [2.777, 3.947, 7.655], [8.937, 4.871, 4.048], [3.563, 9.786, 9.679], [10.763, 7.597, 5.399], [5.181, 9.995, 0.083], [11.066, 3.081, 4.089], [8.356, 1.977, 5.413], [8.319, 3.666, 11.18], [11.438, 0.059, 3.084], [10.808, 5.274, 2.217], [3.004, 1.354, 7.31], [0.09, 5.652, 6.8], [7.156, 11.397, 1.059], [0.438, 2.755, 7.343], [4.409, 7.551, 10.804], [8.135, 7.036, 11.295], [8.506, 8.462, 8.673], [9.128, 7.34, 3.257], [2.31, 0.812, 2.062]], "Si": [[3.255, 4.338, 1.812], [7.533, 9.733, 9.203], [4.805, 9.059, 10.401], [10.041, 10.89, 2.985], [5.59, 11.018, 1.265], [5.141, 0.982, 4.89], [1.975, 7.956, 3.868], [9.581, 8.223, 4.556], [4.067, 3.911, 4.712], [0.478, 7.107, 6.255], [5.888, 5.074, 6.696], [8.138, 6.074, 3.313], [0.731, 6.717, 10.397], [8.537, 11.042, 0.348], [0.727, 5.946, 1.948], [7.949, 1.451, 3.941], [6.471, 0.473, 7.699], [4.435, 5.957, 11.074], [6.837, 7.554, 5.528], [3.242, 1.36, 0.89], [8.025, 2.871, 6.73], [6.949, 6.38, 0.743], [3.933, 3.99, 8.787]], "W": [[9.153, 7.224, 9.825], [2.164, 9.002, 8.397], [1.982, 2.543, 6.475], [10.001, 3.732, 2.976], [9.655, 2.614, 11.245]], "Zr": [[10.981, 4.329, 8.115], [1.852, 11.536, 3.766], [5.269, 8.302, 3.18], [3.454, 0.582, 9.191]]}}, "structure_relaxed_by_dft": {"cubic_cell_side_angstrom": 11.513, "positions_angstrom": {"O": [[6.286, 1.302, 3.838], [4.512, 2.509, 5.291], [8.46, 2.631, 2.861], [8.631, 0.164, 3.488], [3.808, 0.163, 4.347], [6.784, 6.554, 4.15], [6.252, 7.532, 1.559], [8.313, 8.134, 5.629], [10.793, 2.96, 9.852], [1.443, 1.367, 5.187], [5.767, 0.338, 6.207], [5.3, 4.511, 8.095], [3.392, 8.595, 7.217], [0.918, 7.254, 2.812], [3.242, 2.988, 0.905], [5.746, 8.596, 5.131], [8.316, 9.971, 10.547], [7.745, 5.454, 1.865], [7.541, 10.778, 7.992], [0.709, 8.127, 7.428], [4.733, 0.836, 1.137], [6.496, 6.534, 6.806], [5.487, 10.177, 2.612], [1.735, 4.731, 2.264], [3.657, 5.105, 9.927], [9.223, 0.797, 11.142], [1.718, 9.506, 3.995], [5.354, 0.206, 8.839], [9.95, 9.615, 4.011], [0.897, 6.387, 0.38], [10.802, 7.639, 10.29], [4.718, 5.106, 5.53], [0.441, 5.414, 9.489], [9.539, 10.395, 1.434], [7.007, 4.018, 6.186], [3.786, 5.592, 0.979], [10.543, 2.898, 1.267], [4.15, 4.125, 3.132], [4.033, 2.492, 9.43], [7.237, 1.866, 7.775], [9.278, 3.519, 7.388], [6.024, 5.55, 11.233], [3.481, 7.689, 3.25], [2.672, 0.769, 10.979], [2.378, 3.856, 5.1], [9.297, 5.726, 8.953], [1.82, 7.109, 5.249], [1.747, 10.715, 8.269], [1.831, 7.763, 9.802], [6.125, 8.941, 9.434], [2.762, 3.923, 7.659], [8.948, 4.898, 4.084], [3.553, 9.744, 9.617], [10.783, 7.539, 5.306], [5.126, 9.949, 0.104], [11.05, 3.114, 4.088], [8.365, 1.956, 5.404], [8.378, 3.618, 11.09], [11.333, 0.082, 3.092], [10.751, 5.294, 2.173], [2.952, 1.325, 7.315], [0.109, 5.591, 6.744], [7.134, 11.419, 0.92], [0.416, 2.704, 7.279], [4.39, 7.52, 10.775], [8.153, 6.991, 11.28], [8.486, 8.407, 8.59], [9.063, 7.359, 3.239], [2.266, 0.827, 2.049]], "Si": [[3.232, 4.314, 1.805], [7.52, 9.674, 9.141], [4.785, 9.024, 10.367], [9.937, 10.861, 2.991], [5.596, 11.005, 1.233], [5.049, 0.991, 4.889], [1.989, 7.935, 3.848], [9.552, 8.194, 4.561], [3.96, 3.933, 4.72], [0.51, 7.045, 6.197], [5.857, 5.024, 6.688], [8.111, 6.065, 3.328], [0.756, 6.705, 10.336], [8.542, 10.978, 0.31], [0.724, 5.94, 1.919], [7.886, 1.5, 3.93], [6.429, 0.462, 7.677], [4.433, 5.933, 11.056], [6.825, 7.507, 5.563], [3.205, 1.355, 0.868], [7.997, 2.847, 6.715], [6.956, 6.35, 0.757], [3.925, 3.947, 8.793]], "W": [[9.141, 7.213, 9.791], [2.153, 8.981, 8.325], [1.99, 2.561, 6.448], [9.972, 3.757, 2.969], [9.722, 2.569, 11.192]], "Zr": [[10.965, 4.294, 8.083], [1.801, 11.499, 3.74], [5.309, 8.323, 3.192], [3.42, 0.552, 9.161]]}}, "run_times": ["melt and quench on the learned potential PET-MAD-S 1.6 (with VASP's single points, to correct its pressure), 6 runs (97 to 101 atoms): 7,277 to 13,221 s each on 4 vCPUs (AMD EPYC).", "r²SCAN+rVV10 relaxation in VASP, 6 runs (97 to 101 atoms): 426 to 642 s each on 16 vCPUs (AMD EPYC, Intel Xeon).", "r²SCAN response to a field in VASP, 4 runs (97 to 101 atoms): 2,738 to 3,176 s each on 16 vCPUs (AMD EPYC).", "r²SCAN response to a field in VASP (again, by damped steps, as the Born charges had missed their sum rule) (101 atoms): 2,439 s on 16 vCPUs (AMD EPYC).", "r²SCAN+rVV10 force constants in VASP, 4 runs (97 to 101 atoms): 573 to 925 s each on 16 vCPUs (AMD EPYC).", "r²SCAN+rVV10 elastic constants in VASP, 5 runs (97 to 101 atoms): 970 to 1,426 s each on 16 vCPUs (AMD EPYC).", "HSE06 levels in VASP, 4 runs (97 to 101 atoms): 98 to 277 s each on 16 vCPUs (AMD EPYC, Intel Xeon).", "r²SCAN optical spectrum in VASP, 4 runs (97 to 101 atoms): 560 to 825 s each on 16 vCPUs (AMD EPYC).", "r²SCAN+rVV10 elastic constants in VASP, with no result: 1,270 s on 16 vCPUs (AMD EPYC)."]}